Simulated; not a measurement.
{"formula": "YPd2Si", "space_group": "Pnma", "property": "relaxed structure and formation energy", "method": {"name": "r²SCAN", "program": "dft", "known_error": "On alloys and other crystals with few anions or none in our tests, it missed measured formation enthalpies by 0.05 eV per atom and volumes by 1.5% on average. Its competing phases and elements may have used one too. Put on one zero, their energies agreed within 0.13 meV per atom in nine of ten, but about one magnetic run in fifty ended in another state."}, "notes": ["A learned potential took the relaxation's first steps, and DFT finished it. No distortion of lower symmetry was looked for, except any that an order of spins or orbitals brings, so the crystal may be unstable against one.", "The hull is built from a list of measured and predicted phases of these elements, in the same method. Most of those were relaxed by a learned potential and then loosely by DFT, which in a few left the potential's cell as it was.", "In our tests the cohesive energies of 22 transition metals missed by 0.4 eV per atom on average, and a compound carries its elements' errors in proportion.", "The states at the Fermi level are averaged over about 0.1 eV.", "Our list of phases has no other structure of this formula, so none was compared."], "values": {"formation_energy_eV_per_atom": -1.005, "energy_above_hull_meV_per_atom": 0, "cohesive_energy_eV_per_atom": 5.25, "band_gap_eV": 0.0, "states_at_fermi_level_per_eV_per_atom": 0.36, "unenhanced_sommerfeld_coefficient_mJ_per_K2_per_mol_of_atoms": 0.84, "density_g_per_cm3": 7.82, "volume_Å3_per_atom": 17.52, "magnetic_order": "none", "dimensions_of_bonding": 3, "is_polar": false, "nearest_neighbours_Å": {"Pd–Si": 2.48, "Y–Pd": 2.96}, "neighbours": {"Y": "10 Pd at 2.96 to 3.49 Å and 3 Si (1 at 2.97, 1 at 2.98 and 1 at 3.00 Å)", "Pd": "3 Si (1 at 2.48, 1 at 2.50 and 1 at 2.60 Å), 4 Pd (1 at 2.74, 1 at 2.88 and 2 at 3.05 Å) and 5 Y at 2.96 to 3.49 Å", "Si": "6 Pd (2 at 2.48, 2 at 2.50 and 2 at 2.60 Å) and 3 Y (1 at 2.97, 1 at 2.98 and 1 at 3.00 Å)"}, "shortest_distances_of_other_pairs_Å": {"Y–Y": 3.83, "Si–Si": 3.85}, "lowest_mixture_of_other_formulas": [{"formula": "Y2Pd5Si2", "space_group": "P4/mmm", "share_of_atoms": 0.75, "formation_energy_eV_per_atom": -0.974, "structure_is_from": "Alexandria"}, {"formula": "YPdSi", "space_group": "Pmmn", "share_of_atoms": 0.25, "formation_energy_eV_per_atom": -1.052, "structure_is_from": "the Materials Project"}], "energy_above_that_mixture_meV_per_atom": -12}, "structure": {"cell": {"a": 7.332, "b": 6.932, "c": 5.516}, "sites": [["Y", "4c", 0.0291, 0.25, 0.1425], ["Pd", "8d", 0.1768, 0.0521, 0.5939], ["Si", "4c", 0.377, 0.25, 0.857]], "relaxed_in": "r²SCAN", "before_relaxation": {"source": "a calculated one from the Materials Project", "space_group": "Pnma", "cell": {"a": 7.33, "b": 6.939, "c": 5.516}, "sites": [["Y", "4c", 0.0293, 0.25, 0.1423], ["Pd", "8d", 0.1766, 0.0522, 0.594], ["Si", "4c", 0.3767, 0.25, 0.8574]]}}, "notes_on_the_results": {"notes": ["The formation energy is relative to hcp Y (ferromagnetic in r²SCAN, unlike the real metal; the moments lower it by about 40 meV per atom), fcc Pd (ferromagnetic in r²SCAN, unlike the real metal; the moments lower it by about 10 meV per atom) and diamond Si.", "The relaxed crystal is itself among the listed phases, one from the Materials Project, and the Materials Project or the COD lists a sample in its space group.", "No lower state came from starting with parallel or opposed spins."]}, "run_times": {"relaxation_and_ground_state": ["r²SCAN single point, 3 runs (16 atoms): from 12 s (120 k-points, light settings) to 15 s (128 k-points, light settings) on 4 vCPUs (AMD EPYC), summing to 42 s.", "r²SCAN single point, 9 runs: from 9 s (16 atoms, 120 k-points, spin-polarised, light settings) to 32 s (32 atoms, 64 k-points, spin-polarised, light settings) on 16 vCPUs (AMD EPYC), summing to 2.4 min.", "r²SCAN relaxation (16 atoms, 144 k-points, 6 steps): 16 s on 16 vCPUs (AMD EPYC).", "r²SCAN single point with band energies (16 atoms, 160 k-points, bands at 170 k-points): 19 s on 16 vCPUs (AMD EPYC).", "Together these used 50 vCPU-minutes."]}}